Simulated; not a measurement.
{"formula": "Be2B", "space_group": "Fm-3m", "property": "relaxed structure and ground state", "method": {"name": "PBE+D3", "program": "dft", "in_general": "The crystal is relaxed with density functional theory in a plane-wave PAW code, using PBE+D3, with spin. That is PBE, a GGA functional, with the D3(BJ) correction for dispersion forces. DFT starts from a learned potential's guess (PET-MAD or PET-OMat) where that lies near the starting structure, and from the starting structure too where the guess goes far. A few collinear magnetic orders are tried wherever a moment survives, and the relaxation keeps the starting symmetry unless such an order lowers it. All this is at 0 K, for perfectly ordered crystals, without zero-point energy, spin–orbit coupling or a Hubbard U."}, "structure": {"cell": {"a": 4.506}, "sites": [["Be", "8c", 0.25, 0.25, 0.25], ["B", "4a", 0, 0, 0]], "relaxed_in": "PBE+D3", "starting_structure": "a measured one from the Crystallography Open Database", "before_relaxation": {"space_group": "Fm-3m", "cell": {"a": 4.67}, "sites": [["Be", "8c", 0.25, 0.25, 0.25], ["B", "4a", 0, 0, 0]]}}, "values": {"volume_Å3_per_atom": 7.63, "density_g_per_cm3": 2.09, "formation_energy_eV_per_atom": 0.059, "band_gap_eV": 0.0, "magnetic_order": "none"}, "measured": ["Measured at an unlisted temperature: a = 4.670 Å (Wyckoff, Crystal Structures, volume 1, 1963; COD 9009052). The relaxed volume is 10.2% smaller."], "notes_on_the_results": {"notes": ["Relaxed Be₂B: space group Fm-3m, 3 atoms in the primitive cell, 7.63 Å³ per atom, 2.09 g/cm³", "Neighbours: Be has 4 B at 1.95 Å and 6 Be at 2.25 Å [BeB₄ tetrahedron]. B has 8 Be at 1.95 Å [BBe₈ cube].", "Formation energy: 0.059 eV per atom, from hcp Be (space group P6_3/mmc) and α-rhombohedral B (space group R-3m).", "Magnetism: no moments survive from a start with parallel spins.", "Band gap (PBE+D3): none, so it is a metal. The density of states at the Fermi level, averaged over about 0.1 eV, is 0.25 per eV per atom."]}, "run_times": {"this_calculation": ["PBE+D3 single point, 3 runs (3 atoms): from 1 s (7×7×7 k-mesh, spin-polarised) to 1 s (11×11×11 k-mesh, light settings) on 4 vCPUs, summing to 3 s.", "PBE+D3 relaxation, 2 runs (3 atoms): 3 s (12×12×12 k-mesh, 5 steps) and 3 s (21×21×21 k-mesh, 3 steps) on 4 vCPUs.", "PBE+D3 single point with band energies (3 atoms, 12×12×12 k-mesh, bands at 298 k-points): 1 s on 4 vCPUs (AMD EPYC).", "s-dftd3, D3 dispersion energies at several volumes (3 atoms): 1 s on 4 vCPUs (AMD EPYC).", "Together these used 44 vCPU-seconds."]}}